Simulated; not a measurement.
{"formula": "Cs2PdTeS", "space_group": "Imm2", "property": "electric field gradients and quadrupole couplings", "method": {"name": "r²SCAN+rVV10", "program": "dft", "known_error": "In our tests on 74 crystals, 83 quadrupole couplings of various elements lay typically 10% from the measured ones, and within 25% four times in five, though small ones can be far off."}, "notes": ["The gradients are for atoms at rest. Vzz is the tensor's principal value of largest size. A coupling is the size of eQVzz/h, for the isotope's tabulated quadrupole moment Q (Stone, IAEA, INDC(NDS)-0833, 2021).", "Spin–orbit coupling is left out, which can move the gradients at and beside Te. In our tests it moved some heavy elements' by next to nothing, and Bi's in Bi₂Se₃ by over half.", "The remaining notes are on the crystal's structure and ground state.", "Without spin–orbit coupling, a narrow gap in r²SCAN+rVV10 of a compound of Sb, Te, Hg or Tl can be too wide as well as too narrow."], "caution": "Some of these results are doubtful; see the notes after them.", "structure": {"cell": {"a": 3.866, "b": 10.878, "c": 7.899}, "sites": [["Cs", "4d", 0, 0.1887, 0], ["Pd", "2a", 0, 0, 0.4509], ["Te", "2b", 0, 0.5, 0.1751], ["S", "2b", 0, 0.5, 0.7624]], "relaxed_in": "r²SCAN+rVV10", "starting_structure": "a calculated one from the Open Quantum Materials Database"}, "values": {"sites": {"Cs": {"Vzz_1e21_V_per_m2": 8.1, "asymmetry": 0.61, "isotope": "133Cs", "quadrupole_coupling_size_MHz": 0.672, "highest_NQR_line_MHz": 0.138}, "Pd": {"Vzz_1e21_V_per_m2": null}, "Te": {"Vzz_1e21_V_per_m2": -35.0, "asymmetry": 0.19}, "S": {"Vzz_1e21_V_per_m2": -8.77, "asymmetry": 0.23, "Vzz_axis": "along b", "isotope": "33S", "quadrupole_coupling_size_MHz": 14.7, "highest_NQR_line_MHz": 7.42}}}, "ground_state": {"method": "r²SCAN+rVV10", "program": "dft", "energy_above_hull_meV_per_atom": 31, "magnetic_order": "none"}, "notes_on_the_results": {"notes": ["In 10²¹ V/m², Vzz comes out as +3.5 (asymmetry 0.99) at Pd. That isn't given as a value, since it's what is left of large parts that cancel, on which our codes have disagreed.", "By Löwdin's projections, S's p orbital along the axis of Vzz holds 1.70 electrons, and the two across it 1.48 each on average. These counts move charge from anions to cations, so they compare only between sites with like neighbours, and to about 0.03 electron. In our tests such counts followed large changes of a gradient, but not always those of about 10%.", "Where the asymmetry is near 1, Vzz's sign and axis say little."]}, "run_times": {"this_property": ["r²SCAN+rVV10 single point with electric field gradients (5 atoms, 288 k-points): 23 s on 4 vCPUs (Intel Xeon).", "r²SCAN+rVV10 single point (5 atoms, 288 k-points): 35 s on 4 vCPUs (Intel Xeon).", "Together these used 3.9 vCPU-minutes."]}}